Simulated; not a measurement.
{"material": "amorphous Hf₆₁Zr₂₃Sr₁₆ oxide", "family": "amorphous high-κ oxides", "design": {"base": "Hf", "second": "Sr", "second_percent": 16, "third": "Zr", "third_percent": 23, "fourth": null, "fourth_percent": 0, "nitrogen": 0}, "nominal_atomic_percent": {"Hf": 21.48, "O": 64.79, "Sr": 5.63, "Zr": 8.1}, "method": "One cell of this glass, which learned potentials quenched from the melt and DFT then relaxed. One cell's values scatter about the glass's. Springs kept the hot anions from pairing. So fast a quench leaves more disorder than a real glass has, and the composition may really crystallise or unmix. VASP then calculated the cells in r²SCAN+rVV10 at one k-point, without spin. A cell counts as relaxed if no force is over 0.15 eV/Å. A learned potential proposes how the ions follow a strain or a field, and directions in which it slides are pinned. That can leave one cell's modulus a fifth too high. The moduli are Voigt's averages, an upper bound. Neighbours are counted within 1.32 times the cation's usual distance to its three nearest anions, and their means are over the cations. The mean bond length averages each kind of bond's median. The formation energy is from the elements' crystals and molecules, whose runs had their own cutoff and k-meshes, with no correction. The electrons' responses are plain r²SCAN's. The spectrum is of independent electrons on a finer mesh, with the empty bands raised by HSE06's shift. Tauc's line is fitted where α is 30,000 to 200,000 per cm, and no gap is given where it ends well below the cells' lowest transitions. The index is at 633 nm, from ε∞ in a finite field, with that spectrum's dispersion.", "check_against_measurements": {"summary": "Against measurements on dense films and bulk glasses of oxides and oxynitrides, this method's mean error, and its root-mean-square error in a change, were: density 1% low and 5% (45 cases); Young's modulus 18% low and 21% (29 cases); index 1% high and 3% (34 cases); dielectric constant κ 3% low and 37% (76 cases); Tauc gap 13% low and 23% (31 cases, and 1 with no value). Over amorphous materials of all sorts, they were 1% high and 2% for 50 bond lengths, and 1% high and 13% for 53 coordination numbers. No formation energy or thermal conductivity was compared.", "properties": {"density": {"bar": "met", "least_change_taken_as_resolved": "12%"}, "Young's modulus": {"bar": "missed, with an error in a change of 21% (23% among films), against a bar of 11% and 64% for predicting no change", "least_change_taken_as_resolved": "26%"}, "refractive index": {"bar": "missed, with an error in a change of 4.1% among films, against a bar of 3.5% and 19% for predicting no change", "least_change_taken_as_resolved": "7%"}, "dielectric constant κ": {"bar": "missed, with an error in a change of 37% (45% among films), against a bar of 15% and 90% for predicting no change", "least_change_taken_as_resolved": "57%"}, "Tauc gap": {"bar": "missed, with an error in a change of 23%, against a bar of 9% and 39% for predicting no change", "least_change_taken_as_resolved": "26%"}, "mean bond length": {"bar": "missed, with an error in a change of 2.7% among films, against a bar of 2% and 22% for predicting no change", "least_change_taken_as_resolved": "4%"}, "mean coordination number": {"bar": "missed, with an error in a change of 13% (15% among films), against a bar of 10% and 69% for predicting no change", "least_change_taken_as_resolved": "17%"}}}, "atoms_in_the_cell": {"Hf": 21, "O": 63, "Sr": 5, "Zr": 8}, "density_g_per_cm3": 7.905, "youngs_modulus_gpa": 121.005, "mean_coordination": 6.676, "mean_bond_length_angstrom": 2.2, "formation_energy_ev_per_atom": -3.684, "static_dielectric_constant": 20.004, "refractive_index": 2.075, "tauc_gap_ev": 5.355, "bulk_modulus_gpa": 114.297, "shear_modulus_gpa": 45.712, "electronic_dielectric_constant": 4.177, "hse06_gap_between_levels_at_gamma_ev": 5.319, "failures": [], "structure_from_the_learned_potential": {"cubic_cell_side_angstrom": 10.795, "positions_angstrom": {"Hf": [[7.914, 7.518, 3.743], [7.622, 10.618, 5.046], [4.89, 9.254, 10.668], [7.819, 9.562, 8.181], [5.112, 8.079, 6.63], [2.281, 0.659, 10.595], [2.101, 9.633, 8.107], [2.95, 7.407, 4.32], [7.393, 3.538, 9.968], [10.635, 2.35, 4.518], [4.761, 6.483, 1.68], [5.733, 5.277, 4.708], [1.973, 2.452, 7.339], [2.826, 3.952, 10.604], [0.037, 2.651, 0.786], [10.423, 8.912, 10.248], [2.093, 0.043, 4.775], [7.76, 3.112, 6.158], [2.271, 8.586, 1.535], [7.84, 6.125, 7.42], [10.006, 10.244, 2.351]], "O": [[9.169, 10.633, 9.297], [6.013, 10.209, 1.282], [10.055, 6.999, 10.546], [1.221, 9.735, 6.206], [6.396, 4.571, 6.729], [6.36, 6.31, 3.048], [8.412, 0.653, 2.172], [4.263, 8.234, 2.641], [0.346, 8.609, 8.279], [6.144, 0.825, 4.036], [8.57, 7.057, 1.958], [3.744, 10.494, 9.458], [1.22, 0.662, 8.654], [9.132, 4.547, 6.584], [7.563, 4.737, 0.765], [8.699, 1.676, 4.939], [3.626, 7.663, 0.265], [1.27, 4.366, 6.985], [6.713, 9.171, 3.883], [9.035, 9.944, 6.585], [8.126, 2.486, 8.199], [4.104, 4.651, 1.12], [1.327, 7.088, 5.524], [8.109, 7.81, 8.879], [1.007, 4.524, 0.588], [3.659, 8.43, 7.866], [1.998, 9.216, 3.534], [3.703, 0.742, 3.787], [0.404, 3.005, 9.363], [10.694, 2.017, 6.71], [9.754, 6.894, 7.05], [6.352, 1.583, 6.417], [7.453, 4.153, 4.45], [2.169, 2.304, 1.056], [6.476, 1.954, 0.095], [1.632, 9.376, 10.315], [1.861, 2.183, 5.078], [6.486, 9.653, 6.631], [3.903, 3.224, 6.925], [0.302, 0.572, 0.733], [0.369, 0.568, 3.723], [3.024, 2.306, 9.391], [4.267, 6.285, 5.997], [6.983, 6.938, 5.596], [0.254, 8.694, 1.531], [8.319, 5.239, 9.176], [9.21, 9.411, 4.096], [8.847, 9.432, 0.686], [10.061, 2.89, 2.557], [3.456, 10.306, 1.211], [4.886, 3.426, 4.278], [9.708, 6.919, 4.52], [2.929, 5.217, 9.074], [4.024, 5.79, 3.602], [5.55, 3.967, 9.249], [5.879, 6.714, 8.059], [6.128, 7.469, 0.361], [4.096, 8.971, 5.088], [2.092, 6.807, 2.493], [6.457, 10.174, 9.53], [3.183, 0.683, 6.619], [9.04, 2.219, 10.633], [0.435, 4.329, 4.219]], "Sr": [[2.754, 3.763, 3.165], [10.67, 6.023, 2.251], [7.344, 2.824, 2.552], [0.342, 5.528, 9.036], [5.191, 1.487, 8.645]], "Zr": [[0.065, 5.431, 5.8], [9.977, 1.656, 8.577], [5.016, 10.101, 3.069], [7.981, 6.656, 0.081], [4.562, 5.055, 7.877], [4.644, 1.809, 5.363], [10.417, 8.481, 5.972], [7.729, 0.344, 0.296]]}}, "structure_relaxed_by_dft": {"cubic_cell_side_angstrom": 10.756, "positions_angstrom": {"Hf": [[7.889, 7.499, 3.734], [7.584, 10.606, 5.026], [4.874, 9.196, 10.585], [7.798, 9.537, 8.142], [5.098, 8.06, 6.601], [2.277, 0.65, 10.568], [2.108, 9.598, 8.086], [2.942, 7.371, 4.308], [7.36, 3.522, 9.941], [10.603, 2.336, 4.505], [4.739, 6.456, 1.679], [5.715, 5.258, 4.691], [1.967, 2.446, 7.32], [2.83, 3.933, 10.564], [0.036, 2.649, 0.777], [10.376, 8.886, 10.209], [2.099, 0.025, 4.762], [7.734, 3.103, 6.145], [2.256, 8.55, 1.528], [7.813, 6.103, 7.392], [9.967, 10.204, 2.353]], "O": [[9.137, 10.586, 9.276], [5.995, 10.14, 1.249], [10.029, 6.966, 10.52], [1.226, 9.699, 6.197], [6.365, 4.55, 6.704], [6.33, 6.298, 3.041], [8.368, 0.638, 2.179], [4.233, 8.197, 2.651], [0.338, 8.577, 8.246], [6.117, 0.838, 3.985], [8.536, 7.036, 1.956], [3.724, 10.463, 9.411], [1.208, 0.658, 8.618], [9.108, 4.524, 6.573], [7.543, 4.717, 0.781], [8.666, 1.681, 4.905], [3.61, 7.623, 0.266], [1.282, 4.356, 6.958], [6.679, 9.146, 3.872], [9.008, 9.952, 6.559], [8.067, 2.464, 8.172], [4.107, 4.618, 1.125], [1.324, 7.07, 5.515], [8.087, 7.787, 8.848], [1.011, 4.511, 0.584], [3.679, 8.387, 7.893], [1.97, 9.172, 3.521], [3.683, 0.748, 3.754], [0.41, 2.997, 9.317], [10.641, 2.022, 6.676], [9.709, 6.876, 7.021], [6.35, 1.545, 6.362], [7.451, 4.169, 4.44], [2.161, 2.294, 1.059], [6.426, 1.946, 0.106], [1.629, 9.343, 10.276], [1.866, 2.165, 5.081], [6.459, 9.619, 6.606], [3.897, 3.214, 6.891], [0.296, 0.565, 0.734], [0.375, 0.562, 3.708], [3.015, 2.293, 9.35], [4.239, 6.278, 5.966], [6.951, 6.929, 5.588], [0.242, 8.664, 1.527], [8.288, 5.208, 9.142], [9.181, 9.367, 4.096], [8.795, 9.377, 0.689], [10.019, 2.878, 2.543], [3.454, 10.264, 1.203], [4.889, 3.412, 4.242], [9.677, 6.881, 4.496], [2.907, 5.211, 9.05], [4.003, 5.752, 3.589], [5.517, 3.955, 9.219], [5.859, 6.697, 8.032], [6.101, 7.437, 0.35], [4.038, 8.963, 5.095], [2.089, 6.765, 2.471], [6.427, 10.144, 9.473], [3.189, 0.667, 6.605], [9.001, 2.209, 10.592], [0.46, 4.31, 4.201]], "Sr": [[2.74, 3.744, 3.145], [10.626, 5.988, 2.238], [7.299, 2.821, 2.556], [0.352, 5.531, 8.997], [5.177, 1.478, 8.591]], "Zr": [[0.063, 5.417, 5.774], [9.942, 1.643, 8.542], [4.998, 10.072, 3.03], [7.957, 6.633, 0.08], [4.53, 5.046, 7.844], [4.625, 1.798, 5.328], [10.38, 8.464, 5.949], [7.687, 0.332, 0.3]]}}, "run_times": ["melt and quench on the learned potential PET-MAD-S 1.6 (with VASP's single points, to correct its pressure), 6 runs (97 to 102 atoms): 6,434 to 7,731 s each on 4 vCPUs (AMD EPYC).", "r²SCAN+rVV10 relaxation in VASP, 6 runs (97 to 102 atoms): 414 to 948 s each on 16 vCPUs (AMD EPYC).", "r²SCAN response to a field in VASP, 4 runs (97 to 102 atoms): 965 to 1,862 s each on 16 vCPUs (AMD EPYC, Intel Xeon).", "r²SCAN+rVV10 force constants in VASP, 4 runs (97 to 102 atoms): 756 to 1,417 s each on 16 vCPUs (AMD EPYC).", "r²SCAN+rVV10 elastic constants in VASP, 6 runs (97 to 102 atoms): 1,323 to 1,867 s each on 16 vCPUs (AMD EPYC, Intel Xeon).", "HSE06 levels in VASP, 4 runs (97 to 102 atoms): 296 to 386 s each on 16 vCPUs (AMD EPYC, Intel Xeon).", "r²SCAN optical spectrum in VASP, 4 runs (97 to 102 atoms): 658 to 1,226 s each on 16 vCPUs (AMD EPYC, Intel Xeon)."]}